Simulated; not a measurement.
{"formula": "EuTe", "space_group": "Fm-3m", "property": "relaxed structure and ground state", "method": {"name": "rVV10", "program": "VASP 6.6.1", "in_general": "The crystal is relaxed with density functional theory in VASP, a plane-wave PAW code, using rVV10, a nonlocal van der Waals functional, with spin. DFT starts from a learned potential's guess (PET-MAD or PET-OMat) where that lies near the starting structure, and from the starting structure too where the guess goes far. A few collinear magnetic orders are tried wherever a moment survives, and the relaxation keeps the starting symmetry unless such an order lowers it. All this is at 0 K, for perfectly ordered crystals, without zero-point energy, spin–orbit coupling or a Hubbard U. VASP gives the energies, forces and stresses, and our own optimiser moves the atoms and the cell, with the stress corrected for the finite cutoff.", "caveats": ["The ground state's runs didn't search the filling of the open d or f shell, so a state of lower energy, perhaps with a gap, may have been missed."]}, "caution": "Some of these results are doubtful; see the notes after them.", "values": {"volume_Å3_per_atom": 34.91, "density_g_per_cm3": 6.65, "formation_energy_eV_per_atom": -1.665, "band_gap_eV": 0.0, "magnetic_order": "ferromagnetic", "net_spin_moment_μB_per_formula_unit": 6.99, "largest_atomic_spin_moment_μB": 6.82}, "structure": {"cell": {"a": 6.536}, "sites": [["Eu", "4a", 0, 0, 0], ["Te", "4b", 0.5, 0.5, 0.5]], "relaxed_in": "rVV10", "starting_structure": "a measured one from the Crystallography Open Database", "before_relaxation": {"space_group": "Fm-3m", "cell": {"a": 6.572}, "sites": [["Eu", "4a", 0, 0, 0], ["Te", "4b", 0.5, 0.5, 0.5]]}}, "measured": ["Measured at an unlisted temperature: a = 6.572 Å (Klemm and Senff, Zeitschrift für anorganische und allgemeine Chemie, 1939; COD 1010578). Cells that old were often given in kX units, and so may be 0.2% too short. The relaxed volume is 1.6% smaller."], "notes_on_the_results": {"notes": ["Relaxed EuTe: space group Fm-3m, 2 atoms in the primitive cell, 34.91 Å³ per atom, 6.65 g/cm³", "Neighbours: Eu has 6 Te at 3.27 Å [EuTe₆ octahedron]. Te has 6 Eu at 3.27 Å.", "Formation energy: −1.665 eV per atom, from bcc Eu (space group Im-3m, antiferromagnetic in rVV10) and trigonal Te (space group P3_121).", "Magnetism: ferromagnetic, with a net moment of 6.99 μB per formula unit (μ₀M = 1.167 T). The pairs that Te bridges at over 140° are Eu–Te–Eu at 6.54 Å (180°). The moments within atomic spheres, whose radii are about 0.4 of each atom's shortest bond and so grow with it, are Eu 6.82, Te −0.05 μB.", "This is the lowest state found from five collinear starts. On the structure relaxed from parallel spins, rougher runs with fewer k-points give the states these energies in meV per Eu, by the share of Eu–Eu pairs that are opposed: parallel, 0; 1/4 at 4.62 Å and half at 6.54 Å, +9.0; 2/3 at 4.62 Å and none at 6.54 Å, +16.4; half at 4.62 Å and all at 6.54 Å, +17.4. With each relaxed and with the full k-points, the best other state of short period lies 16.6 meV per Eu higher. An order that turns over less often, as with two layers up and two down, or unevenly, as with one spin in four, lies closer to parallel spins, at +9.3 meV per Eu with the full k-points, but isn't counted as the best other state. The list leaves out further states, from +20 up.", "Band gap (rVV10): none, as the valence and conduction bands overlap, by at least 0.27 eV. The density of states at the Fermi level, averaged over about 0.1 eV, is 0.49 per eV per atom. Its spin polarisation is 83%, in favour of the majority spin. It isn't a half-metal: the minority spin has a gap of 1.49 eV, but the Fermi level lies 0.16 eV above it. But rVV10 puts europium's filled 4f states too high, which often closes a gap, and makes what is said of the two spins unreliable. The electrons here nearly fill whole bands, so the real crystal may well be a semiconductor."], "on_the_method": {"caveats": ["The density of states at the Fermi level, averaged over about 0.1 eV, is 0.49 per eV per atom. Its spin polarisation is 83%, in favour of the majority spin. It isn't a half-metal: the minority spin has a gap of 1.49 eV, but the Fermi level lies 0.16 eV above it. But rVV10 puts europium's filled 4f states too high, which often closes a gap, and makes what is said of the two spins unreliable."]}}, "run_times": {"this_calculation": ["VASP, rVV10 single point, 7 runs (spin-polarised): from 24 s (2 atoms, 8×8×8 k-mesh, light settings) to 4.8 min (8 atoms, 432 k-points) on 16 vCPUs, summing to 14 min.", "The learned potential PET-OMat, finite-difference Hessian to precondition DFT's relaxation, 3 runs: from 7 s to 9 s (both of those: 2 atoms) on 4 vCPUs (AMD EPYC), summing to 23 s.", "VASP, rVV10 relaxation, 3 runs (spin-polarised, 3 steps): from 2.2 min (2 atoms, 9×9×9 k-mesh) to 11 min (4 atoms, 864 k-points) on 16 vCPUs, summing to 16 min.", "VASP, rVV10 single point with band energies (2 atoms, 12×12×12 k-mesh, bands at 77 k-points, spin-polarised): 55 s on 16 vCPUs (AMD EPYC).", "Together these used 8.2 vCPU-hours."]}}